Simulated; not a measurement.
{"formula": "KLiSr2Cl6", "space_group": "R3", "property": "effective masses", "method": {"name": "r²SCAN+rVV10 without spin–orbit coupling or phonons, as the bare bands' conductivity masses, averaged over each edge's carriers at 300 K", "program": "The DFT code and BoltzTraP2 26.3.1", "known_error": "We have no test on bands as narrow as its holes', whose masses depend strongly on the functional, and whose real carriers often hop as small polarons, while in our tests the electrons' masses of 12 semiconductors were 8% off HSE06's."}, "notes": ["A carrier's mass is the harmonic mean over directions.", "The distance to the next band is the least at one k-point, among the states within 0.1 eV of the edge.", "The remaining notes are on the crystal's structure and ground state.", "The gap of a halide in r²SCAN+rVV10 is typically 25 to 35% too narrow, by our tests."], "caution": "Some of these results are doubtful; see the notes after them.", "values": {"electron_mass_mₑ": 0.46, "electron_masses_by_direction_mₑ": {"in the ab plane": 0.46, "along c": 0.48}, "electron_density_of_states_mass_mₑ": 0.46, "effective_density_of_conduction_states_at_300_K_per_cm3": 7.7e+18, "conduction_bottom_at": "Γ", "distance_to_the_next_conduction_band_eV": 1.29, "hole_mass_mₑ": 14, "hole_masses_by_direction_mₑ": {"in the ab plane": 18, "along c": 9.3}, "hole_density_of_states_mass_mₑ": 13, "effective_density_of_valence_states_at_300_K_per_cm3": 1.1e+21, "valence_top_at": "Γ", "distance_to_the_next_valence_band_eV": 0.0}, "structure": {"cell": {"a": 7.221, "c": 19.174}, "sites": [["K", "3a", 0, 0, 0], ["Li", "3a", 0, 0, 0.4855], ["Sr", "3a", 0, 0, 0.2864], ["Sr", "3a", 0, 0, 0.796], ["Cl", "9b", 0.0258, 0.3308, 0.555], ["Cl", "9b", 0.0185, 0.7288, 0.3955]], "relaxed_in": "r²SCAN+rVV10", "starting_structure": "a calculated one from the Alexandria database"}, "ground_state": {"method": "r²SCAN+rVV10", "program": "dft", "energy_above_hull_meV_per_atom": 89, "magnetic_order": "none"}, "notes_on_the_results": {"notes": ["A check of the slopes at some points suggests that the interpolation makes the holes about 10% too heavy."]}, "run_times": {"this_property": ["r²SCAN+rVV10 single point with band energies (10 atoms, 50 k-points, bands at 40 k-points): 17 s on 4 vCPUs (Intel Xeon).", "r²SCAN+rVV10 single point with band energies, 4 runs (10 atoms, 50 k-points): from 14 s (bands at 87 k-points) to 20 s (bands at 320 k-points) on 16 vCPUs (Intel Xeon), summing to 66 s.", "BoltzTraP2, band interpolation and Boltzmann transport (10 atoms, 9 bands, 264 irreducible k-points): 11 s on 4 vCPUs (Intel Xeon).", "Together these used 19 vCPU-minutes."]}}